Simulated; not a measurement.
{"series": "elimination from an adsorbed fragment, as the top layers change (reaction: SiH₂* → Si* + H₂(g); crystal: Si; face: (001)-2×1; cover of the other sites: H; site: the two atoms of one dimer, bridged)", "what_changes": "the top layers", "about": "These values are gathered from the members' own records, and the series may have further members that aren't given here. A pair of members is compared in the methods that have both. The methods disagree on it if two put it in opposite orders, each by more than any stated margin, and it's otherwise too close to tell if one is within that margin. Signs are counted likewise. A percentage is null where the mean size is within the margin. Agreement between methods doesn't show that they're right.", "quantities": [{"quantity": "the barrier from the lowest earlier minimum on the surface to the saddle, in eV", "methods_and_checks": ["Plane-wave PAW DFT on slabs in the DFT code, with no zero-point terms. A learned potential proposed the structures, r²SCAN+rVV10 converged them, and any other method is a single point on those. This sort of step hasn't been checked against measurements. Where 17 of our saddles' energies from the gas were set against experiments, mostly for small molecules on silicon and metals, r²SCAN+rVV10 was off by 0.38 eV on average (70% of their mean size), and too low in 16. On the same structures the error was 0.30 eV (55%) in rev-vdW-DF2, 0.28 eV (51%) in RPBE. RPBE has no dispersion term, so can put a state that dispersion binds, as it does a large adsorbed molecule, far too high. The methods' agreement is therefore also counted without it. A value “on a cluster” is a hybrid's on the slab, corrected to the named method on a cluster that is cut from it, and so isn't independent of that hybrid's."], "members": [{"member": "the crystal's own, bridging the two atoms of one dimer (Si and Si)", "note": "Its own record lists a doubt.", "r²SCAN+rVV10": 1.91, "CCSD(T) on a cluster": 2.08, "HSE06-D3(BJ)": 1.94, "rev-vdW-DF2": 1.8, "RPBE": 1.84, "ωB97M-V on a cluster": 2.03}, {"member": "with its top layer of Ge, bridging the two atoms of one dimer (Ge and Ge)", "note": "Its own record lists a doubt.", "r²SCAN+rVV10": 1.81, "CCSD(T) on a cluster": 1.92, "HSE06-D3(BJ)": 1.77, "rev-vdW-DF2": 1.66, "RPBE": 1.69, "ωB97M-V": 1.83}], "agreement": {"margin": 0.03, "all methods but CCSD(T) on a cluster and RPBE and ωB97M-V on a cluster": {"on_each_member's_sign": {"agree": 2, "disagree": 0}, "on_each_pair's_order": {"agree": 1, "disagree": 0}}, "all methods": {"on_each_member's_sign": {"agree": 2, "disagree": 0}, "on_each_pair's_order": {"agree": 1, "disagree": 0}}, "HSE06-D3(BJ) against r²SCAN+rVV10": {"on_each_member's_sign": {"agree": 2, "disagree": 0}, "on_each_pair's_order": {"agree": 1, "disagree": 0}, "mean_difference": -0.005, "mean_absolute_difference_as_percent_of_the_mean_size": 1.9, "mean_absolute_difference_in_changes_between_members_as_percent_of_their_mean_size": 70.0}, "rev-vdW-DF2 against r²SCAN+rVV10": {"on_each_member's_sign": {"agree": 2, "disagree": 0}, "on_each_pair's_order": {"agree": 1, "disagree": 0}, "mean_difference": -0.13, "mean_absolute_difference_as_percent_of_the_mean_size": 7.0, "mean_absolute_difference_in_changes_between_members_as_percent_of_their_mean_size": 40.0}, "CCSD(T) on a cluster against r²SCAN+rVV10": {"on_each_member's_sign": {"agree": 2, "disagree": 0}, "on_each_pair's_order": {"agree": 1, "disagree": 0}, "mean_difference": 0.14, "mean_absolute_difference_as_percent_of_the_mean_size": 7.5, "mean_absolute_difference_in_changes_between_members_as_percent_of_their_mean_size": 60.0}, "RPBE against r²SCAN+rVV10": {"on_each_member's_sign": {"agree": 2, "disagree": 0}, "on_each_pair's_order": {"agree": 1, "disagree": 0}, "mean_difference": -0.095, "mean_absolute_difference_as_percent_of_the_mean_size": 5.1, "mean_absolute_difference_in_changes_between_members_as_percent_of_their_mean_size": 50.0}}}, {"quantity": "the largest rise on the whole way from the reactants to the products, any desorption included, in eV", "methods_and_checks": ["Plane-wave PAW DFT on slabs in the DFT code, with no zero-point terms. A learned potential proposed the structures, r²SCAN+rVV10 converged them, and any other method is a single point on those. This sort of step hasn't been checked against measurements. Where 17 of our saddles' energies from the gas were set against experiments, mostly for small molecules on silicon and metals, r²SCAN+rVV10 was off by 0.38 eV on average (70% of their mean size), and too low in 16. On the same structures the error was 0.30 eV (55%) in rev-vdW-DF2, 0.28 eV (51%) in RPBE. RPBE has no dispersion term, so can put a state that dispersion binds, as it does a large adsorbed molecule, far too high. The methods' agreement is therefore also counted without it. A value “on a cluster” is a hybrid's on the slab, corrected to the named method on a cluster that is cut from it, and so isn't independent of that hybrid's."], "members": [{"member": "the crystal's own, bridging the two atoms of one dimer (Si and Si)", "note": "Its own record lists a doubt.", "r²SCAN+rVV10": 1.91, "CCSD(T) on a cluster": 2.08, "HSE06-D3(BJ)": 1.94, "rev-vdW-DF2": 1.8, "RPBE": 1.84, "ωB97M-V on a cluster": 2.03}, {"member": "with its top layer of Ge, bridging the two atoms of one dimer (Ge and Ge)", "note": "Its own record lists a doubt.", "r²SCAN+rVV10": 1.81, "CCSD(T) on a cluster": 1.92, "HSE06-D3(BJ)": 1.77, "rev-vdW-DF2": 1.66, "RPBE": 1.69, "ωB97M-V": 1.83}], "agreement": {"margin": 0.03, "all methods but CCSD(T) on a cluster and RPBE and ωB97M-V on a cluster": {"on_each_member's_sign": {"agree": 2, "disagree": 0}, "on_each_pair's_order": {"agree": 1, "disagree": 0}}, "all methods": {"on_each_member's_sign": {"agree": 2, "disagree": 0}, "on_each_pair's_order": {"agree": 1, "disagree": 0}}, "HSE06-D3(BJ) against r²SCAN+rVV10": {"on_each_member's_sign": {"agree": 2, "disagree": 0}, "on_each_pair's_order": {"agree": 1, "disagree": 0}, "mean_difference": -0.005, "mean_absolute_difference_as_percent_of_the_mean_size": 1.9, "mean_absolute_difference_in_changes_between_members_as_percent_of_their_mean_size": 70.0}, "rev-vdW-DF2 against r²SCAN+rVV10": {"on_each_member's_sign": {"agree": 2, "disagree": 0}, "on_each_pair's_order": {"agree": 1, "disagree": 0}, "mean_difference": -0.13, "mean_absolute_difference_as_percent_of_the_mean_size": 7.0, "mean_absolute_difference_in_changes_between_members_as_percent_of_their_mean_size": 40.0}, "CCSD(T) on a cluster against r²SCAN+rVV10": {"on_each_member's_sign": {"agree": 2, "disagree": 0}, "on_each_pair's_order": {"agree": 1, "disagree": 0}, "mean_difference": 0.14, "mean_absolute_difference_as_percent_of_the_mean_size": 7.5, "mean_absolute_difference_in_changes_between_members_as_percent_of_their_mean_size": 60.0}, "RPBE against r²SCAN+rVV10": {"on_each_member's_sign": {"agree": 2, "disagree": 0}, "on_each_pair's_order": {"agree": 1, "disagree": 0}, "mean_difference": -0.095, "mean_absolute_difference_as_percent_of_the_mean_size": 5.1, "mean_absolute_difference_in_changes_between_members_as_percent_of_their_mean_size": 50.0}}}, {"quantity": "the reaction energy, in eV", "methods_and_checks": ["Plane-wave PAW DFT on slabs in the DFT code, with no zero-point terms. A learned potential proposed the structures, r²SCAN+rVV10 converged them, and any other method is a single point on those. This sort of step hasn't been checked against measurements. Where 17 of our saddles' energies from the gas were set against experiments, mostly for small molecules on silicon and metals, r²SCAN+rVV10 was off by 0.38 eV on average (70% of their mean size), and too low in 16. On the same structures the error was 0.30 eV (55%) in rev-vdW-DF2, 0.28 eV (51%) in RPBE. RPBE has no dispersion term, so can put a state that dispersion binds, as it does a large adsorbed molecule, far too high. The methods' agreement is therefore also counted without it. A value “on a cluster” is a hybrid's on the slab, corrected to the named method on a cluster that is cut from it, and so isn't independent of that hybrid's."], "members": [{"member": "the crystal's own, bridging the two atoms of one dimer (Si and Si)", "note": "Its own record lists a doubt.", "r²SCAN+rVV10": 1.75, "CCSD(T) on a cluster": 1.63, "HSE06-D3(BJ)": 1.76, "rev-vdW-DF2": 1.45, "RPBE": 1.39, "ωB97M-V on a cluster": 1.69}, {"member": "with its top layer of Ge, bridging the two atoms of one dimer (Ge and Ge)", "note": "Its own record lists a doubt.", "r²SCAN+rVV10": 1.6, "CCSD(T) on a cluster": 1.59, "HSE06-D3(BJ)": 1.56, "rev-vdW-DF2": 1.25, "RPBE": 1.19, "ωB97M-V": 1.64}], "agreement": {"margin": 0.03, "all methods but CCSD(T) on a cluster and RPBE and ωB97M-V on a cluster": {"on_each_member's_sign": {"agree": 2, "disagree": 0}, "on_each_pair's_order": {"agree": 1, "disagree": 0}}, "all methods": {"on_each_member's_sign": {"agree": 2, "disagree": 0}, "on_each_pair's_order": {"agree": 1, "disagree": 0}}, "HSE06-D3(BJ) against r²SCAN+rVV10": {"on_each_member's_sign": {"agree": 2, "disagree": 0}, "on_each_pair's_order": {"agree": 1, "disagree": 0}, "mean_difference": -0.015, "mean_absolute_difference_as_percent_of_the_mean_size": 1.5, "mean_absolute_difference_in_changes_between_members_as_percent_of_their_mean_size": 33.3}, "rev-vdW-DF2 against r²SCAN+rVV10": {"on_each_member's_sign": {"agree": 2, "disagree": 0}, "on_each_pair's_order": {"agree": 1, "disagree": 0}, "mean_difference": -0.325, "mean_absolute_difference_as_percent_of_the_mean_size": 19.4, "mean_absolute_difference_in_changes_between_members_as_percent_of_their_mean_size": 33.3}, "CCSD(T) on a cluster against r²SCAN+rVV10": {"on_each_member's_sign": {"agree": 2, "disagree": 0}, "on_each_pair's_order": {"agree": 1, "disagree": 0}, "mean_difference": -0.065, "mean_absolute_difference_as_percent_of_the_mean_size": 3.9, "mean_absolute_difference_in_changes_between_members_as_percent_of_their_mean_size": 73.3}, "RPBE against r²SCAN+rVV10": {"on_each_member's_sign": {"agree": 2, "disagree": 0}, "on_each_pair's_order": {"agree": 1, "disagree": 0}, "mean_difference": -0.385, "mean_absolute_difference_as_percent_of_the_mean_size": 23.0, "mean_absolute_difference_in_changes_between_members_as_percent_of_their_mean_size": 33.3}}}]}